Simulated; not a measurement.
{"formula": "CuGaSe2", "space_group": "I-42d", "property": "point defect", "of": {"defect": "Mg on Ga's site"}, "method": {"name": "r²SCAN supercell at one k-point, searched from several starting structures in PBEsol, corrected for its size, and set against HSE06's band edges, with the energies of the states that are stable or nearly so from a larger supercell of 128 atoms", "program": "VASP 6.6.1, with our DFT code for the band edges and the permittivity, and pydefect 0.10.1 for the correction", "known_error": "Twenty-four acceptors' levels were 0.26 eV from measured ones on average, and mostly too deep; formation energies were 0.5 eV off for Schottky and Frenkel pairs, nearly all in halides, and a like calculation of neutral oxygen vacancies was 0.8 eV off; those tests had no larger supercell, with which 21 acceptors' error fell from 0.22 to 0.16 eV."}, "notes": ["Charges from +1 to −1 were calculated, in a supercell of 48 atoms whose images lie 10.5 Å apart. There, at one mean-value k-point, away from Γ, VASP relaxed seven defect structures with PBEsol, and then, with r²SCAN, the best at each charge that the defect held. A relaxation stops, often at its first step in the second functional, once it is predicted to gain under 4 meV more in the first or 8 meV in the second, and that gain is counted. One that runs out of steps may have up to 50 meV left. The size correction (after Kumagai and Oba) uses a static permittivity of 11.7 to 12.5 by axis.", "Only the nearest neighbours are listed, so longer bonds may be left out.", "The remaining notes are on the crystal's structure and ground state.", "r²SCAN puts Cu's and Ag's filled d levels too high, so such a compound's gap is typically 0.6 to 1.1 eV too narrow, and can close."], "values": {"host_band_gap_eV": 1.35, "stable_charges": [0, -1], "transition_levels": [{"charges": "0/-1", "above_valence_band_eV": 0.05, "below_conduction_band_eV": 1.3, "kind": "shallow acceptor"}], "formation_energy_with_fermi_level_at_valence_band_top_eV": {"0": 0.77, "-1": 0.81}, "formation_energy_with_fermi_level_in_mid_gap_eV": 0.14, "growth_for_these_energies": {"favours_the_defect": "most", "chemical_potentials_from_elements_at_0_K_eV": {"Mg": -2.47, "Ga": -1.34}, "in_equilibrium_with": ["solid MgSe from the Materials Project", "solid Cu₂GaSe₃ from OQMD"]}}, "structure": {"cell": {"a": 5.608, "c": 11.099}, "sites": [["Cu", "4a", 0, 0, 0], ["Ga", "4b", 0, 0, 0.5], ["Se", "8d", 0.2464, 0.25, 0.125]], "relaxed_in": "r²SCAN", "starting_structure": "a measured one from the Crystallography Open Database"}, "ground_state": {"method": "r²SCAN", "program": "our DFT code", "energy_above_hull_meV_per_atom": 0, "magnetic_order": "none"}, "notes_on_the_results": {"notes": ["Aligned by the mean electrostatic potential, HSE06's valence-band top lies 0.58 eV below r²SCAN's, and its conduction-band bottom 0.21 eV above r²SCAN's, whose gap is 0.56 eV with the supercell's settings. Unless it is said below, a deep level stays put while those edges move, so its depth changes by that edge's shift.", "With r²SCAN, VASP also relaxed the states that are stable or nearly so in a larger supercell, of 128 atoms whose images lie 15.8 Å apart, and corrected them likewise. That changed their energies by 0.00 eV at −1. The results include those changes, while the structures and any other state's energy are the first cell's. Counting from the valence-band top, the first cell alone gave (0/−1) shallow, about 0.048 eV from the valence-band top by a hydrogen-like model.", "The level (0/−1) is shallow: no deeper state of its hole was found by a search that began in PBEsol, and a hydrogen-like model with a calculated band mass of 0.51 free-electron masses binds it by roughly 0.048 eV.", "At a charge of −1, it has 4 Se at 2.52 Å, where Ga had 4 Se at 2.43 Å.", "With the Fermi level less than 0.54 eV below the conduction-band bottom its energy is below zero, so it would form until it had pushed the Fermi level back."]}, "run_times": {"this_property": ["Our DFT code, r²SCAN single point (8 atoms, 75 k-points): 12 s on 4 vCPUs (Intel Xeon).", "Our DFT code, HSE06 single point with band energies (8 atoms, 5×5×5 k-mesh, bands at 1 k-point): 2.5 min on 16 vCPUs (Intel Xeon).", "Our DFT code, r²SCAN single point with band energies (8 atoms, 5×5×5 k-mesh, bands at 4 k-points): 17 s on 4 vCPUs (Intel Xeon).", "Our DFT code, r²SCAN DFPT Γ-point phonons, permittivity and Born charges with their ground state (8 atoms, 245 k-points, 245-point k-mesh for the density and further k-points of its own for the field's response): 2.4 min on 16 vCPUs (Intel Xeon).", "pydefect, finite-size charge corrections, 7 runs: 2 to 3 s each on 4 vCPUs, summing to 18 s.", "Its runs, timed or not, include those on the perfect crystal, and any on an element, but not those behind its hull of competing phases."]}}